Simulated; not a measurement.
{"formula": "Ag2BeGeO4", "space_group": "I-4", "property": "quasiparticle band gap", "method": {"name": "G₀W₀ from r²SCAN with the DFT code's correction for the incomplete basis, without phonons or spin–orbit coupling, but for the values that name the coupling", "program": "The DFT code, with the basis correction from", "known_error": "In our tests on 29 compounds of Ag, G₀W₀ from r²SCAN with the basis correction and the self-energy's diagonal alone missed 16 measured band gaps by 0.2 eV on average (by 7% in the median) and by 0.4 at worst, and was too wide in 4 and too narrow in 12. It lay from 0.27 eV below to 0.70 eV above the 13 measured optical gaps, which excitons can lower, and differed from them by 9% in the median. Spin–orbit coupling was included in those tests."}, "notes": ["For the gap with spin–orbit coupling, each band edge is moved as the coupling moves it in r²SCAN.", "Excitons absorb light below this gap: by some tens of meV in a covalent semiconductor, by up to several tenths of an eV in an oxide, and by 1 to 4 eV where molecular ions or separate groups, such as NO₂⁻ or VO₄³⁻, hold them.", "Coordinates of k are in the reciprocal axes of the conventional cell."], "values": {"band_gap_eV": 2.87, "gap_type": "indirect", "valence_top_at": "zone-boundary point k = (0.5, 0, 0.5)", "conduction_bottom_at": "Γ", "least_direct_gap_eV": 3.21, "least_direct_gap_at": "Γ", "numerical_error_eV": 0.28, "quasiparticle_weight_at_valence_top": 0.76, "quasiparticle_weight_at_conduction_bottom": 0.82, "gap_between_the_same_states_in_r²SCAN_eV": 1.05, "gap_between_the_same_states_with_bare_exchange_eV": 10.3, "band_gap_with_spin_orbit_eV": 2.83, "least_direct_gap_with_spin_orbit_eV": 3.14}, "structure": {"cell": {"a": 4.955, "c": 7.67}, "sites": [["Ag", "2a", 0, 0, 0], ["Ag", "2c", 0, 0.5, 0.25], ["Be", "2b", 0, 0, 0.5], ["Ge", "2d", 0, 0.5, 0.75], ["O", "8g", 0.134, 0.2408, 0.6194]], "relaxed_in": "r²SCAN", "starting_structure": "a calculated one from the Alexandria database"}, "ground_state": {"method": "r²SCAN", "program": "dft", "energy_above_hull_meV_per_atom": 19, "band_gap_eV": 1.04, "magnetic_order": "none"}, "notes_on_the_results": {"notes": ["On 128 k-points, with the screening and the empty bands cut off at 100 eV, G₀W₀'s gap is an unconverged 2.16 eV between the final edge states. Extrapolating the mesh, from 64 and 128 points, changes that by 0.00 eV. The DFT code's own correction for the incomplete basis, taken from two further runs on that finer mesh, one without it and one with it and with the program's own choice of bands and screening cutoff, changes it by +0.70 eV. The numerical error is about ±0.28 eV, mostly from the basis. The basis's share of that error isn't measured for this crystal, but is taken as 40% of the correction, and at least 0.25 eV.", "G₀W₀ more than doubles r²SCAN's gap, so it depends more than usual on that start. In our tests on 14 such crystals (with an extrapolated basis), a start from HSE06 gave 0.1 to 1.3 eV more, with a median of 0.45.", "The compact d levels of Ag converge very slowly with the basis in GW, so where they form a band edge, the gap rests on the DFT code's correction for that basis, and may be off by a few tenths of an eV.", "As is usual, this G₀W₀ takes only the self-energy's diagonal, and linearises the quasiparticle equation. The weights Z are from the runs without the basis correction.", "The DFT code gives the quasiparticle levels and their correction for the basis, and our own scripts extrapolate them in k-points and interpolate them onto a denser mesh of k-points."]}, "run_times": {"this_property": ["G₀W₀@r²SCAN quasiparticle energies with their ground state (8 atoms, 4×4×4 k-mesh, 253 bands, 100 eV screening cutoff): 23 s on 4 vCPUs (AMD EPYC).", "G₀W₀@r²SCAN quasiparticle energies with their ground state (8 atoms, 128 k-points, 253 bands, 100 eV screening cutoff): 16 s on 16 vCPUs (AMD EPYC).", "r²SCAN single point with band energies, 2 runs (8 atoms, 5×5×5 k-mesh): 5 s (bands at 21 k-points) and 6 s (bands at 1 k-point) on 4 vCPUs (AMD EPYC).", "G₀W₀@r²SCAN quasiparticle energies without the basis correction, with their ground state (8 atoms, 128 k-points, 253 bands, 100 eV screening cutoff): 2.1 min on 4 vCPUs (Intel Xeon).", "G₀W₀@r²SCAN quasiparticle energies with the basis correction, with their ground state (8 atoms, 128 k-points, 179 bands, 100 eV screening cutoff): 2.7 min on 4 vCPUs (Intel Xeon).", "r²SCAN+SOC single point with band energies (8 atoms, 5×5×5 k-mesh, with a search for the band edges over many further k-points): 8 s on 16 vCPUs (AMD EPYC).", "Together these used 28 vCPU-minutes."]}}